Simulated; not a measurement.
{"step": "SiFI* → SiF* + I*", "face": "NiSi(111)", "about": "Part of a network of reactions for the thermal atomic layer deposition of NiSi on itself. The slab was cut from the crystal at rev-vdW-DF2's lattice (a = 5.156, b = 3.364, c = 5.600 Å), and is 8.2 Å thick, with its lowest 57% of atoms held and Ni and Si outermost. In rev-vdW-DF2 it had the lowest surface energy, by only 1 to 3%, of 39 endings of 9 low-index faces that aren't polar, each in its smallest cell, at chemical potentials midway between those of the film's equilibria with its two neighbouring solids. In rev-vdW-DF2's tests of this slab with Cl, CO and an adatom, a finer k-mesh than the energies' moved an energy of adsorption by up to 0.01 eV (0.8%), a wider cell (where the site was the same) by 0.009 eV (0.7%), and more held layers by 0.03 eV (2.3%), where the percentages are of those energies' mean size.", "method": "Plane-wave PAW DFT in our DFT code. rev-vdW-DF2 made the structures and vibrations, from starts that learned potentials proposed, and r²SCAN+rVV10, optB88-vdW and RPBE are single points on those structures. optB88-vdW is close kin to rev-vdW-DF2, so their agreement shows little, and RPBE has no dispersion, so it binds large fragments too weakly. A star marks what is adsorbed. Each fragment is alone in its cell on a clean face, where a film that grows is crowded and rough. Energies are electronic, with no zero-point energy unless they say so. The slab is Ni42Si48, with its lowest 51 atoms held, in a cell of 1.16 nm² by 25 Å, with a dipole correction. Its k-mesh is 2×2 shifted for structures and 3×3 shifted for energies, which are extrapolated from a Gaussian smearing of 0.2 eV. Each energy had a search for lower electronic states. rev-vdW-DF2's also tested for a magnet, and the other methods have spin only where it found one. Wavenumbers are with the slab held still, so by the reduced mass the stretch of a bond to one of its atoms is too low, by up to about half where that atom is much the lighter. Reactants and products are each at their lowest found, and apart, from runs that aren't among those timed here. Atoms count as bonded within 1.22 times the sum of their covalent radii plus 0.1 Å, and hollows of different stacking aren't told apart.", "search": "The learned potential PET-MAD began 18 scans and 40 guesses with the bonds half made, and refined the lowest, which it also tried at 24 other places. Another learned potential climbed from 32 copies of the lowest tops. DFT tried 1 of the lowest paths, and a lower one may exist. Moves between sites and conformers are taken to be faster than the step. One calculator jumped between all these structures, which is the likely cause of any warning on its trajectory's energy.", "known_errors": ["Against 15 barriers of small molecules on Ru, Rh, Ir and NiAl, derived from measurements (three are those of functionals that match molecular beams, one of them RPBE), the mean absolute error was 0.41 eV (46% of the mean size) in rev-vdW-DF2, 0.50 (55%) in r²SCAN+rVV10, 0.35 (39%) in optB88-vdW and 0.16 (18%) in RPBE. On average rev-vdW-DF2 put the 7 from the gas 0.56 eV (77%) too low, the 5 splittings on the surface 0.29 eV (31%) too low and the 3 recombinations 0.28 eV (22%) too high. In rev-vdW-DF2, 29 differences between them of over 0.2 eV (0.87 on average) were 58% off, and 86% had the right sign. So rev-vdW-DF2 missed our pass mark (0.2 eV and 25%, with differences under 50% off and 85% right in sign). RPBE met it. Trends between faces are barely tested. No measured case had a halogen, a precursor or a large ligand, or was on Mo or a silicide.", "A random 162 steps were searched again on PET-MAD alone, about three times as hard and from another seed. In rev-vdW-DF2 its top was over 0.1 eV lower (about 14% of a typical barrier) in 24, and that much higher in 11. Only 10 of the lower ones were converged saddles that lead to the products, and those were at most 0.5 eV lower.", "As a test of the program alone, VASP made r²SCAN+rVV10 single points on the same structures for 1099 steps of smaller fragments without spin. Its barriers differed from our DFT code's by a mean 0.004 eV (0.6% of their mean size), and by at most 0.03."], "outcome": "The top is a saddle that was converged on DFT's forces, with a negative curvature along its mode. DFT relaxations from its two sides gave the structures before and after it. Those could stop at 0.05 eV/Å, so either may be a shelf and no true minimum. The saddle's mode hardly changes the reacting Si–I distance, so it's mainly another motion, such as a turn, a slide or an approach to the slab.", "top_above_the_reactants_eV": {"rev-vdW-DF2": 0.11, "r²SCAN+rVV10": 0.1, "optB88-vdW": 0.17, "RPBE": 0.12, "range": "0.07 eV, 56% of their mean size (0.07 eV without RPBE)"}, "reaction_energy_eV": {"rev-vdW-DF2": -0.7, "r²SCAN+rVV10": -0.72, "optB88-vdW": -0.7, "RPBE": -0.84, "range": "0.14 eV, 19% of their mean size (0.02 eV without RPBE)", "signs": "agree"}, "rates": {"about": "By transition-state theory, at kT/h over the highest in free energy of the top and the two sides, with no tunnelling, diffusion or count of equivalent paths. Where two fragments meet, a constant is per site, and is to be multiplied by both coverages. The adsorbate's atoms vibrate harmonically on a rigid slab, with imaginary modes and those under 50 cm⁻¹ raised to that, which understates the entropy of what is loosely bound.", "°C": [200, 300, 400], "forward": {"rev-vdW-DF2_zero_point_change_to_the_top_eV": 0.0, "rev-vdW-DF2_prefactor_over_the_top_at_300_°C_per_s": "1.5e+12", "log10_rate_constant_per_s": {"rev-vdW-DF2": [11.1, 11.3, 11.4], "r²SCAN+rVV10": [11.2, 11.3, 11.5], "optB88-vdW": [10.5, 10.8, 11.0], "RPBE": [11.0, 11.2, 11.3], "range": [0.7, 0.5, 0.5], "range_without_RPBE": [0.7, 0.5, 0.5]}}, "backward": {"rev-vdW-DF2_zero_point_change_to_the_top_eV": -0.01, "rev-vdW-DF2_prefactor_over_the_top_at_300_°C_per_s": "2.0e+12", "log10_rate_constant_per_s": {"rev-vdW-DF2": [3.7, 5.2, 6.3], "r²SCAN+rVV10": [3.7, 5.2, 6.3], "optB88-vdW": [3.1, 4.7, 5.9], "RPBE": [2.1, 3.9, 5.2], "range": [1.6, 1.3, 1.1], "range_without_RPBE": [0.6, 0.5, 0.4]}}}, "in_rev-vdW-DF2": {"apart": {"SiFI*": "Si to 1 Ni and 3 Si; I to 1 Si", "SiF*": "Si to 2 Ni and 3 Si", "I*": "I to 1 Si"}, "along_the_path": {"before": {"eV_against_the_top_on_the_structures_mesh": -0.09, "parting_Si2–I3_Å": 3.03, "bonded": "Si to 1 Ni and 3 Si; I to 1 Si"}, "top": {"eV_against_the_top_on_the_structures_mesh": 0.0, "parting_Si2–I3_Å": 3.93, "bonded": "Si to 1 Ni and 2 Si; I to 1 Ni and 1 Si"}, "after": {"eV_against_the_top_on_the_structures_mesh": -0.29, "parting_Si2–I3_Å": 3.73, "bonded": "Si to 2 Ni and 3 Si; I to 1 Ni and 1 Si"}}, "at_the_top": {"bonds_to_the_slab_Å": {"Si2–Ni(s)": [2.23], "Si2–Si(s)": [2.33, 2.42], "I3–Si(s)": [2.56], "I3–Ni(s)": [2.87]}, "own_bonds_Å": {"F1–Si2": 1.62}, "bader_charge_e": -0.28, "bader_charges_e": {"F1": -0.86, "Si2": 0.9, "I3": -0.32}, "work_function_eV": {"clean": 4.92, "with_it": 4.95}, "d_band_centre_of_the_bonded_atoms_when_clean_eV": -2.02, "largest_move_of_a_slab_atom_Å": 0.88, "wavenumbers_cm-1": "36 44 92 125 134 161 219 354 813", "structure_Å": "F1 0.00 0.00 2.29; Si2 -0.26 -0.10 0.69; I3 2.64 -2.18 2.33; Si(s) 0.34 1.84 -0.44; Si(s) -0.64 -2.31 -0.21; Ni(s) -2.24 -0.50 -0.25; Ni(s) 3.20 -3.45 -0.18; Si(s) 2.68 -1.24 -0.05"}}, "doubts": ["Some of these results are doubtful; see the notes after them."], "notes_on_the_results": {"doubts": ["SiFI* moves an atom of the slab by 0.9 Å, so it doesn't simply lie on the face as that was cut.", "On a rigid slab the saddle has no imaginary mode, so its lowest one is left out of the rates.", "The top moves an atom of the slab by 0.88 Å, so it doesn't simply lie on the face as that was cut."]}, "run_times": ["a search for a fragment's poses with the learned potential PET-MAD (93 atoms): 475 s on 16 vCPUs (AMD EPYC).", "a search for a step's saddles with the learned potential PET-MAD (93 atoms): 914 s on 16 vCPUs (AMD EPYC).", "rev-vdW-DF2 search for a saddle and its ends in our DFT code, with the learned potential PET-MAD choosing the steps (93 atoms): 564 s on 16 vCPUs (AMD EPYC).", "rev-vdW-DF2 relaxation of a slab in our DFT code (90 atoms): 40 s on 16 vCPUs (AMD EPYC).", "rev-vdW-DF2 single point on a slab in our DFT code, with a search for lower electronic states, 3 runs (90 to 93 atoms): 27 to 961 s each on 16 vCPUs (AMD EPYC, Intel Xeon).", "r²SCAN+rVV10 single point on a slab in our DFT code, with a search for lower electronic states, 2 runs (90 to 93 atoms): 126 to 162 s each on 16 vCPUs (AMD EPYC).", "optB88-vdW single point on a slab in our DFT code, with a search for lower electronic states, 2 runs (90 to 93 atoms): 44 to 68 s each on 16 vCPUs (AMD EPYC).", "RPBE single point on a slab in our DFT code, with a search for lower electronic states, 2 runs (90 to 93 atoms): 29 to 37 s each on 16 vCPUs (AMD EPYC).", "searches for saddles and their ends with a learned potential, and not DFT (93 atoms): 6 s on one shared H100.", "rev-vdW-DF2 force constants of an adsorbate by finite differences in our DFT code (93 atoms): 854 s on 16 vCPUs (Intel Xeon)."]}